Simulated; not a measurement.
{"guest": "H", "face": "NiAl(100)", "about": "H on the face and between the atoms under it. That bears on whether it gathers at the face of a growing film of NiAl, or is buried in it. The face was cut from the crystal with a = 2.88 Å, with Al outermost.", "coverage": "1 H atom in the cell, or 1.5 on each nm²", "method": "Plane-wave PAW DFT in VASP 6.6.1, with its usual datasets at 450 eV. rev-vdW-DF2 made the structures, from the proposals of the learned potential PET-MAD. RPBE, BEEF-vdW and r²SCAN+rVV10 are single points on those, with all lengths scaled to each one's own lattice. The face is an ideal one, in a small cell with no other defect, and energies are electronic unless they say otherwise. The slab is Al40Ni32, 11.5 Å thick with its lowest 24 atoms held, in a cell of 0.66 nm² by 25 Å. Its k-mesh is 3×3 for structures and 4×4 shifted for energies, which are extrapolated from a Gaussian smearing of 0.2 eV, and have a dipole correction. The slab's runs have no spin, and each state was tested for a magnet from one start in rev-vdW-DF2. Against rev-vdW-DF2's, lengths are +1.3% in RPBE, +0.7% in BEEF-vdW, -0.7% in r²SCAN+rVV10. A depth is measured from the surface that a ball of radius 4 Å traces as it rolls over the film's nuclei. An atom is on the face where that is negative, shallow down to 2.15 Å, and deep from there to 4.3 Å.", "search": "PET-MAD relaxed 95 starts of the atom, on the face and under it, and found 9 minima that leave the other atoms on their sites. DFT relaxed the lowest few of each zone. A zone's state is the lowest that ended there. Any structure in which whole planes of the film had slid was set aside, even if lower, since these values are for the unfaulted film. PET-MAD then tried 10 bands between near minima, and 48 pushes of the atom. A top is the highest saddle that DFT converged on the lowest route that was found between two states, and was followed down on both sides. A route may begin at any site on the face whose depth is less than −0.8 Å, since moves along the face are taken to be easier. A lower state or route may exist, and a hop this near the face needn't have the bulk's barrier.", "known_errors": ["Our check against measurements, mostly quoted ones, had only lone atoms in pure metals, with no halogen and only two on a lattice site. It added the interstitials' zero-point energies. For the deepest H's energy against the enthalpy of solution in the bulk, in 14 cases (H), rev-vdW-DF2 was off by a mean 0.11 eV (24% of their mean size), and by 21% in the changes between them, which met our mark. The first figure is 42% in RPBE, 52% in BEEF-vdW and 23% in r²SCAN+rVV10. For the face's state against the deepest, beside the enthalpy of segregation, in 15 cases (C, S, Si and H), rev-vdW-DF2 was off by a mean 0.29 eV (23% of their mean size), and by 56% in the changes between them, which missed our mark. The first figure is 25% in RPBE, 25% in BEEF-vdW and 30% in r²SCAN+rVV10. Those on a lattice site were off by 0.70 eV (50%) and 0.75 eV (79%), against measurements that we had marked beforehand as weak.", "For the barriers against measured ones, most of which are of diffusion in the bulk and were set beside the inner hop's, in 15 cases (C, H, N and O), rev-vdW-DF2 was off by a mean 0.24 eV (18% of their mean size), and by 34% in the changes between them, which missed our mark. The first figure is 17% in RPBE, 19% in BEEF-vdW and 19% in r²SCAN+rVV10.", "In random samples, the differences between a case's states and tops moved by a mean 0.01 eV (1% of their mean size) and at most 0.10 eV, in 174 cases, with two more k-points each way in rev-vdW-DF2. Lone atoms' formation energies then moved by a mean 0.01 eV (1% of their mean size) and at most 0.14 eV, in 171 cases. The Bader charges' grid wasn't tested.", "Our DFT code, a second code with its own datasets, differed on the energies between states and tops by a mean 0.02 eV (1% of their mean size) and at most 0.14 eV, in 122 cases, and in r²SCAN+rVV10 by a mean 0.02 eV (1% of their mean size) and at most 0.15 eV, in 122 cases. It didn't repeat the formation energies.", "On lattice sites, a larger slab moved those differences in rev-vdW-DF2 by a mean 0.11 eV (13% of their mean size) and at most 0.53 eV, in 18 cases, and the formation energies by a mean 0.09 eV (5% of their mean size) and at most 0.59 eV, in 20 cases.", "Between the atoms, a larger slab moved those differences in rev-vdW-DF2 by a mean 0.08 eV (4% of their mean size) and at most 0.37 eV, in 9 cases, and the formation energies by a mean 0.05 eV (4% of their mean size) and at most 0.20 eV, in 9 cases.", "With three times the starts, on the same potential, 1 of 119 states and 1 of 15 tops were new or over 0.05 eV lower."], "states": {"on the face": {"formation_energy_eV": {"from": "½ H2, in the gas", "rev-vdW-DF2": -0.52, "RPBE": -0.45, "BEEF-vdW": -0.49, "r²SCAN+rVV10": -0.57, "range": "0.12 eV, 24% of their mean size", "signs": "agree"}, "in_rev-vdW-DF2": {"depth_Å": -1.61, "height_over_the_clean_face's_outermost_atoms_Å": 1.82, "nearest_neighbours_Å": {"Al": [1.61]}, "bader_charge_e": -0.71, "largest_move_of_a_film_atom_Å": 0.21, "strain_energy_of_the_film_without_its_guests_on_the_structures_mesh_eV": 0.1, "wavenumbers_cm-1": "443 460 1755", "it_and_its_neighbours_Å": "H 0.00 0.00 1.82; Al 0.00 0.00 0.21"}}, "shallow": {"formation_energy_eV": {"from": "½ H2, in the gas", "rev-vdW-DF2": 0.76, "RPBE": 0.89, "BEEF-vdW": 0.98, "r²SCAN+rVV10": 0.82, "range": "0.22 eV, 26% of their mean size", "signs": "agree"}, "energy_over_that_on_the_face_eV": {"rev-vdW-DF2": 1.28, "RPBE": 1.33, "BEEF-vdW": 1.47, "r²SCAN+rVV10": 1.4, "range": "0.19 eV, 14% of their mean size", "signs": "agree"}, "in_rev-vdW-DF2": {"depth_Å": 1.14, "height_over_the_clean_face's_outermost_atoms_Å": -1.37, "nearest_neighbours_Å": {"Ni": [1.63, 1.64], "Al": [2.03, 2.03]}, "bader_charge_e": -0.65, "largest_move_of_a_film_atom_Å": 0.2, "strain_energy_of_the_film_without_its_guests_on_the_structures_mesh_eV": 0.19, "wavenumbers_cm-1": "683 713 1383", "it_and_its_neighbours_Å": "H 0.00 0.00 -1.37; Ni 1.16 -1.16 -1.37; Ni -1.16 1.16 -1.37; Al 0.98 0.98 0.11; Al -0.98 -0.98 0.11"}}, "deep": {"formation_energy_eV": {"from": "½ H2, in the gas", "rev-vdW-DF2": 0.76, "RPBE": 0.88, "BEEF-vdW": 0.98, "r²SCAN+rVV10": 0.75, "range": "0.23 eV, 27% of their mean size", "signs": "agree"}, "energy_over_that_on_the_face_eV": {"rev-vdW-DF2": 1.29, "RPBE": 1.33, "BEEF-vdW": 1.47, "r²SCAN+rVV10": 1.33, "range": "0.18 eV, 13% of their mean size", "signs": "agree"}, "in_rev-vdW-DF2": {"depth_Å": 2.2, "height_over_the_clean_face's_outermost_atoms_Å": -2.75, "nearest_neighbours_Å": {"Ni": [1.61, 1.67]}, "bader_charge_e": -0.62, "largest_move_of_a_film_atom_Å": 0.28, "strain_energy_of_the_film_without_its_guests_on_the_structures_mesh_eV": 0.15, "wavenumbers_cm-1": "671 679 1368", "it_and_its_neighbours_Å": "H 0.00 0.00 -2.75; Ni 0.00 0.00 -4.37; Ni 0.00 0.00 -1.08"}}}, "barriers": {"rates": "By transition-state theory for one atom, at kT/h over the highest in free energy of the top and the two states, with no tunnelling or count of equivalent paths. Only that atom vibrates, harmonically and as in rev-vdW-DF2, with modes under 50 cm⁻¹ raised to that. At a top it has the two modes across its own motion.", "°C": [200, 300, 400], "from the face to the shallow state": {"route": "PET-MAD's route has 2 saddles, of which DFT tried the highest 2.", "inward": {"barrier_eV": {"rev-vdW-DF2": 1.37, "RPBE": 1.44, "BEEF-vdW": 1.55, "r²SCAN+rVV10": 1.52, "range": "0.18 eV, 12% of their mean size"}, "rev-vdW-DF2_zero_point_change_to_the_top_eV": -0.01, "rev-vdW-DF2_prefactor_at_300_°C_per_s": "6.0e+12", "log10_rate_constant_per_s": {"rev-vdW-DF2": [-1.7, 0.8, 2.6], "RPBE": [-2.4, 0.2, 2.1], "BEEF-vdW": [-3.6, -0.8, 1.3], "r²SCAN+rVV10": [-3.3, -0.5, 1.5], "range": [1.9, 1.6, 1.3]}}, "outward": {"barrier_eV": {"rev-vdW-DF2": 0.09, "RPBE": 0.11, "BEEF-vdW": 0.08, "r²SCAN+rVV10": 0.12, "range": "0.04 eV, of values near zero"}, "rev-vdW-DF2_zero_point_change_to_the_top_eV": -0.02, "rev-vdW-DF2_prefactor_at_300_°C_per_s": "8.8e+12", "log10_rate_constant_per_s": {"rev-vdW-DF2": [12.1, 12.3, 12.4], "RPBE": [12.0, 12.2, 12.3], "BEEF-vdW": [12.2, 12.4, 12.5], "r²SCAN+rVV10": [11.8, 12.0, 12.2], "range": [0.4, 0.4, 0.3]}}, "top_in_rev-vdW-DF2": {"depth_Å": 0.6, "height_over_the_clean_face's_outermost_atoms_Å": -0.79, "nearest_neighbours_Å": {"Ni": [1.61, 1.61], "Al": [1.87, 1.87]}, "bader_charge_e": -0.69, "largest_move_of_a_film_atom_Å": 0.26, "strain_energy_of_the_film_without_its_guests_on_the_structures_mesh_eV": 0.37, "wavenumbers_cm-1": "1025 1441", "it_and_its_neighbours_Å": "H 0.00 0.00 -0.79; Ni -1.04 -1.04 -1.46; Ni 1.04 1.04 -1.46; Al 1.12 -1.11 0.21; Al -1.11 1.12 0.21"}, "minima_on_its_two_sides_in_rev-vdW-DF2": {"outer": {"is": "shallow", "depth_Å": 0.16, "eV_against_the_top_on_the_structures_mesh": -0.03}, "inner": {"is": "shallow", "depth_Å": 1.13, "eV_against_the_top_on_the_structures_mesh": -0.09}}}, "from the shallow state to the deep state": {"route": "PET-MAD's route has 1 saddle.", "inward": {"barrier_eV": {"rev-vdW-DF2": 0.42, "RPBE": 0.4, "BEEF-vdW": 0.41, "r²SCAN+rVV10": 0.5, "range": "0.10 eV, 23% of their mean size"}, "rev-vdW-DF2_zero_point_change_to_the_top_eV": -0.02, "rev-vdW-DF2_prefactor_at_300_°C_per_s": "9.2e+12", "log10_rate_constant_per_s": {"rev-vdW-DF2": [8.7, 9.5, 10.1], "RPBE": [8.9, 9.6, 10.2], "BEEF-vdW": [8.8, 9.5, 10.1], "r²SCAN+rVV10": [7.9, 8.8, 9.5], "range": [1.0, 0.8, 0.7]}}, "outward": {"barrier_eV": {"rev-vdW-DF2": 0.41, "RPBE": 0.41, "BEEF-vdW": 0.41, "r²SCAN+rVV10": 0.57, "range": "0.16 eV, 36% of their mean size"}, "rev-vdW-DF2_zero_point_change_to_the_top_eV": -0.02, "rev-vdW-DF2_prefactor_at_300_°C_per_s": "9.0e+12", "log10_rate_constant_per_s": {"rev-vdW-DF2": [8.7, 9.5, 10.0], "RPBE": [8.8, 9.6, 10.1], "BEEF-vdW": [8.7, 9.5, 10.1], "r²SCAN+rVV10": [7.1, 8.1, 8.9], "range": [1.7, 1.5, 1.2]}}, "top_in_rev-vdW-DF2": {"depth_Å": 1.45, "height_over_the_clean_face's_outermost_atoms_Å": -2.0, "nearest_neighbours_Å": {"Ni": [1.53], "Al": [1.9, 1.9]}, "bader_charge_e": -0.56, "largest_move_of_a_film_atom_Å": 0.66, "strain_energy_of_the_film_without_its_guests_on_the_structures_mesh_eV": 0.35, "wavenumbers_cm-1": "833 1562", "it_and_its_neighbours_Å": "H 0.00 0.00 -2.00; Ni 0.70 -0.67 -0.82; Al -1.62 -0.42 -2.91; Al 0.42 1.62 -2.91"}, "minima_on_its_two_sides_in_rev-vdW-DF2": {"outer": {"is": "shallow", "depth_Å": 1.15, "eV_against_the_top_on_the_structures_mesh": -0.42}, "inner": {"is": "deep", "depth_Å": 2.2, "eV_against_the_top_on_the_structures_mesh": -0.42}}}}, "doubts": ["Some of these results are doubtful; see the notes after them."], "notes_on_the_results": {"doubts": ["The clean slab may be a magnet, as its test with spin gave no usable energy."]}, "run_times": ["rev-vdW-DF2 single points on a crystal at several volumes in VASP (2 atoms): 381 s on 16 vCPUs (AMD EPYC).", "RPBE single points on a crystal at several volumes in VASP (2 atoms): 28 s on 16 vCPUs (AMD EPYC).", "BEEF-vdW single points on a crystal at several volumes in VASP (2 atoms): 385 s on 16 vCPUs (AMD EPYC).", "r²SCAN+rVV10 single points on a crystal at several volumes in VASP (2 atoms): 86 s on 16 vCPUs (AMD EPYC).", "a search with the learned potential PET-MAD, 6 runs (72 to 73 atoms): 3 to 686 s each on 16 vCPUs (AMD EPYC, Intel Xeon).", "rev-vdW-DF2 relaxation of a slab in VASP, with the learned potential PET-MAD choosing the steps, 9 runs (72 to 73 atoms): 341 to 1,653 s each on 16 vCPUs (AMD EPYC, Intel Xeon).", "rev-vdW-DF2 single point on a slab in VASP, with Bader's charges by critic2, 8 runs (72 to 73 atoms): 304 to 557 s each on 16 vCPUs (AMD EPYC, Intel Xeon).", "RPBE, BEEF-vdW and r²SCAN+rVV10 single points on a slab in VASP, 6 runs (72 to 73 atoms): 2,121 to 5,446 s each on 16 vCPUs (AMD EPYC, Intel Xeon).", "rev-vdW-DF2 test for spin in VASP (72 atoms): 5,121 s on 16 vCPUs (AMD EPYC).", "rev-vdW-DF2 test for spin, force constants of a guest, and single point without it in VASP, 5 runs (73 atoms): 2,236 to 12,581 s each on 16 vCPUs (AMD EPYC, Intel Xeon).", "rev-vdW-DF2 search for a saddle in VASP, with the learned potential PET-MAD choosing the steps, 3 runs (73 atoms): 1,016 to 2,471 s each on 16 vCPUs (AMD EPYC).", "rev-vdW-DF2 relaxations from a saddle's two sides in VASP, with the learned potential PET-MAD choosing the steps, 2 runs (73 atoms): 1,445 to 1,755 s each on 16 vCPUs (AMD EPYC).", "rev-vdW-DF2 band between two minima in VASP, with the learned potential PET-MAD choosing the steps (73 atoms): 3,497 s on 32 vCPUs (Intel Xeon).", "rev-vdW-DF2 relaxation of a molecule, and its single points in four functionals, in VASP (2 atoms): 132 s on 16 vCPUs (AMD EPYC)."]}